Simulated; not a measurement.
{"formula": "GaAl7N8", "space_group": "Cm", "property": "a dopant's or impurity's charge states, levels and formation energy", "of": {"defect": "Ca on Al's site", "site": ["Al", "2a", 0.5827, 0, 0.666]}, "series": ["Guests on Al's site in GaAl7N8 (Cm)", "Ca on Al's site in different crystals"], "results": {"r²SCAN": {"method": {"name": "r²SCAN supercell at one k-point, searched from several starting structures in PBEsol, corrected for its size, and set against HSE06's band edges, with the energies of the states that are stable or nearly so from a larger supercell of 128 atoms", "program": "VASP 6.6.1 for the supercells and the alignment of the band edges, and our DFT code for the host's permittivities, gap in HSE06 and competing phases, with our own scripts for the search, the relaxations and the size correction", "known_error": "As it's run here, 23 levels of single acceptors were 0.20 eV from measured ones on average, or 48% of their mean depth, and mostly too deep. It gave no value for 1 more, which may be the harder ones. The tests of the method as it's run here weren't blind: the calculation, and our rules for which values count, were refined after results on those cases had been seen, though nothing was fitted to them. With earlier builds and no larger supercell, a blind test missed our pass mark on 15 acceptors, whose depths were 0.20 eV from measured ones on average (75% of the mean depth), and mostly too large. Localised holes have come out as much as 0.8 eV too deep, which for Zn in Ga₂O₃ was 108% of the measured depth. Formation energies were checked only for 8 interstitial 3d metals in Si, and were 0.43 eV (16%) from measured ones on average, and mostly too low.", "formation_energies": "They are VASP's, all lowered by 0.12 eV, which is our DFT code's difference from it on single points at a charge of −1, each with its own elements. That is because VASP's PAW files here are lighter."}, "values": {"host_band_gap_in_HSE06_eV": 5.23, "stable_charges": [0, -1], "further_charges_may_be_stable": true, "transition_levels": [{"charges": "0/-1", "rests_on": "the carrier's orbital in the distorted cell without it, which avoids self-interaction", "below_conduction_band_eV": 3.86, "kind": "hole localised at the defect"}], "formation_energy_with_fermi_level_at_valence_band_top_eV": {"0": 3.42, "-1": 4.79}, "formation_energy_with_fermi_level_in_mid_gap_eV": 2.18, "growth_for_these_energies": {"favours_the_defect": "most", "chemical_potentials_from_elements_at_0_K_eV": {"Ca": -1.25, "Al": -2.23}, "in_equilibrium_with": ["N₂ gas at 1000 K and 1 bar", "solid GaN from the Materials Project", "solid CaGaN from the Materials Project", "solid AlN from the Materials Project"]}, "unpaired_electrons": {"0": 1, "-1": 0}, "capture_of_a_carrier": {"charge_before": 0, "captures": "electron", "zero_phonon_line_eV": 3.86, "relaxation_energy_eV": 0.72, "mean_phonon_energy_meV": 75, "huang_rhys_factor": 9.6, "classical_barrier_to_nonradiative_capture_eV": 3.38, "emission_peak_if_radiative_eV": 3.13, "emission_width_at_300_K_eV": 0.58}}, "bader_charges": {"method": "Bader's partition of r²SCAN's density in our DFT code, on VASP's structures and spins, in units of e. They are usually much smaller than formal charges.", "by_the_cell's_charge": {"−1": {"guest": 1.41, "atom_that_it_replaces": 2.5, "nearest_neighbours": [{"element": "N", "count": 4, "mean_charge": -2.36, "in_the_perfect_crystal": -2.45}]}}}, "second_code": {"method": "Our DFT code repeated the stable states in r²SCAN as single points on VASP's structures and spins, with its own PAW files and its own energies of the elements. It then searched each for a lower electronic state, with the spin free and the atoms held. The structures, the band edges, any change in a larger supercell and any hydrogen-like estimate are taken from the first calculation, so those aren't checked. For a localised carrier only the closed shell at its structure was repeated, since its energy is taken from that.", "levels_above_valence_band": {"(0/−1)": {"dft_eV": 1.35, "difference_as_percent_of_the_gap": -0.4}}, "formation_energy_from_the_elements_in_mid_gap": {"VASP_eV": 3.28, "dft_eV": 3.15, "difference_as_percent": -3.8}, "search_by_charge": {"−1": "It found no state more than 0.05 eV lower."}}}, "HSE06": {"method": {"name": "HSE06 supercell at one k-point, with the atoms relaxed from where r²SCAN left them after a search in PBEsol, and corrected for its size, with r²SCAN's changes of energy in a larger supercell of 128 atoms", "program": "Our DFT code, after the semilocal runs in VASP 6.6.1, with our own scripts for the search, the relaxations and the size correction", "known_error": "As it's run here, 22 levels of single acceptors were 0.12 eV from measured ones on average, or 29% of their mean depth. It gave no value for 2 more, which may be the harder ones. The tests of the method as it's run here weren't blind: the calculation, and our rules for which values count, were refined after results on those cases had been seen, though nothing was fitted to them. It usually binds a localised hole less deeply than the study in r²SCAN does."}, "values": {"host_band_gap_eV": 5.23, "stable_charges": [1, 0, -1], "further_charges_may_be_stable": true, "transition_levels": [{"charges": "+1/0", "above_valence_band_eV": 0.4, "below_conduction_band_eV": 4.83}, {"charges": "0/-1", "above_valence_band_eV": 0.95, "below_conduction_band_eV": 4.28}], "capture_of_a_carrier": {"charge_before": 0, "captures": "electron", "zero_phonon_line_eV": 4.28, "relaxation_energy_eV": 0.78, "mean_phonon_energy_meV": 75, "huang_rhys_factor": 10.4, "classical_barrier_to_nonradiative_capture_eV": 3.93, "emission_peak_if_radiative_eV": 3.5, "emission_width_at_300_K_eV": 0.6}}}, "DD-RSH-CAM": {"method": {"name": "DD-RSH-CAM supercell at one k-point, with the atoms relaxed from where r²SCAN left them after a search in PBEsol, and corrected for its size, with r²SCAN's changes of energy in a larger supercell of 128 atoms", "program": "Our DFT code, after the semilocal runs in VASP 6.6.1, with our own scripts for the search, the relaxations and the size correction", "known_error": "As it's run here, 20 levels of single acceptors were 0.53 eV from measured ones on average, or 122% of their mean depth, and mostly too deep. We count that as a miss. It gave no value for 4 more, which may be the harder ones. The tests of the method as it's run here weren't blind: the calculation, and our rules for which values count, were refined after results on those cases had been seen, though nothing was fitted to them. Localised holes have come out over 1 eV too deep, which for Li in MgO is over 150% of the measured depth."}, "values": {"host_band_gap_eV": 5.99, "stable_charges": [2, 1, 0, -1], "further_charges_may_be_stable": true, "transition_levels": [{"charges": "+2/+1", "above_valence_band_eV": 0.1, "below_conduction_band_eV": 5.89}, {"charges": "+1/0", "above_valence_band_eV": 1.03, "below_conduction_band_eV": 4.96}, {"charges": "0/-1", "above_valence_band_eV": 1.6, "below_conduction_band_eV": 4.39}], "capture_of_a_carrier": {"charge_before": 0, "captures": "electron", "zero_phonon_line_eV": 4.39, "relaxation_energy_eV": 0.84, "mean_phonon_energy_meV": 75, "huang_rhys_factor": 11.2, "classical_barrier_to_nonradiative_capture_eV": 3.78, "emission_peak_if_radiative_eV": 3.55, "emission_width_at_300_K_eV": 0.62}}}}, "formation_energy_from_the_elements_in_mid_gap": {"about": "The guest comes from its element at 0 K, and any atom that it replaces returns to its own, so no compound limits their chemical potentials. The Fermi level is in the middle of HSE06's gap, and each method has its own lowest charge there. The elements have r²SCAN's structures and magnetic orders in each method, but for weak moments and moves worth under 0.05 eV, and any change that r²SCAN found in a larger supercell is added in each. Unless it's noted otherwise, the r²SCAN and rev-vdW-DF2 values are VASP's, shifted by our DFT code's difference from it on single points in r²SCAN. The HSE06 value comes from the same code and supercells as its levels, with no dispersion forces. The rev-vdW-DF2 value comes from single points in VASP on r²SCAN's structures and spins, at each charge within 0.5 eV of the lowest in r²SCAN. HSE06's and rev-vdW-DF2's formation energies haven't been checked against measurements.", "r²SCAN": {"program": "VASP, shifted towards our DFT code", "charge": -1, "energy_eV": 3.15}, "HSE06": {"program": "our DFT code", "charge": -1, "energy_eV": 3.21, "by_charge_with_fermi_level_at_valence_band_top_eV": {"+1": 4.48, "0": 4.88, "−1": 5.83}}, "rev-vdW-DF2": {"program": "VASP, shifted towards our DFT code", "charge": -1, "energy_eV": 2.98}, "agreement": {"on_the_sign": "they agree", "spread_eV": 0.23, "spread_as_percent_of_the_mean_size": 7}}, "explaining_quantities": {"about": "These are for the first supercell, and the charges that came out stable, except those whose energy is only an estimate. Each functional relaxes from the last one's structure, and stops once it's predicted to gain under 8 meV more (16 in r²SCAN, after its first step), so distances may be a few hundredths of an Å off its own minimum, or still the last one's. One k-point can split bonds that should be equal, by as much as 6% for a soft centre in a narrow gap, and so a splitting of that size doesn't show a real distortion. A guest's move off its site may be false too. Orbitals are Kohn–Sham ones at the supercell's one k-point, which misses the band edges, and count from that functional's own valence-band top with no correction for the cell's charge, so they aren't transition levels. The nearest atoms needn't all be bonded.", "host_band_edges_on_r²SCAN's_structure_with_the_mean_potentials_aligned": {"r²SCAN": {"valence_band_top_eV": 0.0, "conduction_band_bottom_eV": 4.48}, "HSE06": {"valence_band_top_eV": -0.63, "conduction_band_bottom_eV": 4.59}}, "host_static_permittivity_in_r²SCAN_principal_values": [8.0, 8.0, 9.3], "r²SCAN": {"moments_and_shares": "within VASP's atomic spheres", "nearest_atoms_of_the_replaced_atom_Å": {"N": [1.89, 1.89, 1.89, 1.91]}, "by_charge": {"0": {"nearest_atoms_Å": {"N": [2.19, 2.19, 2.22, 2.25]}, "guest_off_its_site_Å": 0.14, "largest_move_of_a_host_atom_Å": 0.44, "percent_of_the_trapped_carrier_on_the_guest": 11}, "-1": {"nearest_atoms_Å": {"N": [2.21, 2.21, 2.21, 2.26]}, "guest_off_its_site_Å": 0.04, "largest_move_of_a_host_atom_Å": 0.33, "the_cell's_moment_μB": 0, "highest_filled_orbital": {"eV": 0.29, "percent_on_the_guest": 9}, "lowest_empty_orbital": {"eV": 5.45, "percent_on_the_guest": 1}}}}, "HSE06": {"moments_and_shares": "Hirshfeld's and Voronoi's, in our DFT code", "nearest_atoms_of_the_replaced_atom_Å": {"N": [1.89, 1.89, 1.89, 1.91]}, "by_charge": {"+1": {"nearest_atoms_Å": {"N": [2.17, 2.23, 2.24, 2.24]}, "guest_off_its_site_Å": 0.15, "largest_move_of_a_host_atom_Å": 0.42, "the_cell's_moment_μB": 2, "moment_on_the_guest_μB": 0.14, "highest_filled_orbital": {"eV": -0.03, "percent_on_the_guest": 5}, "lowest_empty_orbital": {"eV": 1.24, "percent_on_the_guest": 8}}, "0": {"nearest_atoms_Å": {"N": [2.17, 2.18, 2.23, 2.24]}, "guest_off_its_site_Å": 0.12, "largest_move_of_a_host_atom_Å": 0.45, "the_cell's_moment_μB": 1, "moment_on_the_guest_μB": 0.07, "highest_filled_orbital": {"eV": 0.1, "percent_on_the_guest": 5}, "lowest_empty_orbital": {"eV": 1.47, "percent_on_the_guest": 7}}, "-1": {"nearest_atoms_Å": {"N": [2.19, 2.19, 2.19, 2.24]}, "guest_off_its_site_Å": 0.04, "largest_move_of_a_host_atom_Å": 0.31, "the_cell's_moment_μB": 0, "highest_filled_orbital": {"eV": 0.18, "percent_on_the_guest": 6}, "lowest_empty_orbital": {"eV": 6.22, "percent_on_the_guest": 1}}}}, "DD-RSH-CAM": {"moments_and_shares": "Hirshfeld's and Voronoi's, in our DFT code", "nearest_atoms_of_the_replaced_atom_Å": {"N": [1.89, 1.89, 1.89, 1.91]}, "by_charge": {"+2": {"nearest_atoms_Å": {"N": [2.2, 2.21, 2.22, 2.33]}, "guest_off_its_site_Å": 0.15, "largest_move_of_a_host_atom_Å": 0.39, "the_cell's_moment_μB": 3, "moment_on_the_guest_μB": 0.19, "highest_filled_orbital": {"eV": 0.54, "percent_on_the_guest": 9}, "lowest_empty_orbital": {"eV": 1.97, "percent_on_the_guest": 8}}, "+1": {"nearest_atoms_Å": {"N": [2.18, 2.23, 2.23, 2.25]}, "guest_off_its_site_Å": 0.15, "largest_move_of_a_host_atom_Å": 0.42, "the_cell's_moment_μB": 2, "moment_on_the_guest_μB": 0.14, "highest_filled_orbital": {"eV": -0.05, "percent_on_the_guest": 5}, "lowest_empty_orbital": {"eV": 2.5, "percent_on_the_guest": 9}}, "0": {"nearest_atoms_Å": {"N": [2.18, 2.19, 2.23, 2.25]}, "guest_off_its_site_Å": 0.12, "largest_move_of_a_host_atom_Å": 0.45, "the_cell's_moment_μB": 1, "moment_on_the_guest_μB": 0.07, "highest_filled_orbital": {"eV": 0.08, "percent_on_the_guest": 5}, "lowest_empty_orbital": {"eV": 2.76, "percent_on_the_guest": 8}}, "-1": {"nearest_atoms_Å": {"N": [2.19, 2.2, 2.2, 2.25]}, "guest_off_its_site_Å": 0.04, "largest_move_of_a_host_atom_Å": 0.32, "the_cell's_moment_μB": 0, "highest_filled_orbital": {"eV": 0.16, "percent_on_the_guest": 6}, "lowest_empty_orbital": {"eV": 7.07, "percent_on_the_guest": 1}}}}}, "structure": {"host": {"relaxed_in": "r²SCAN", "relaxed_by": "our DFT code", "cell": {"a": 10.019, "b": 6.231, "c": 7.364, "beta": 132.87}, "sites": [["Ga", "2a", 0, 0, 0], ["Al", "2a", 0.0854, 0, 0.6667], ["Al", "2a", 0.5012, 0, 0.0005], ["Al", "2a", 0.5827, 0, 0.666], ["Al", "4b", 0.2511, 0.2502, 0.5008], ["Al", "4b", 0.3348, 0.2494, 0.1681], ["N", "2a", 0.3109, 0, 0.0007], ["N", "2a", 0.3929, 0, 0.6667], ["N", "2a", 0.8052, 0, 1], ["N", "2a", 0.8928, 0, 0.6602], ["N", "4b", 0.0613, 0.2506, 0.5008], ["N", "4b", 0.1471, 0.2548, 0.1709]], "starting_structure": "an ordered model of a disordered alloy, made by putting other elements into a structure from the Materials Project or the Crystallography Open Database and relaxing it with the learned potential PET-OMat"}, "defect_in_r²SCAN": {"supercell_vectors_Å": [[-5.009, -6.231, -5.396], [5.009, -6.231, 5.396], [-5.01, -6.231, 5.398]], "the_16_nearest_atoms_from_the_guest_by_charge_Å": {"0": [["N", 0.54, -0.08, 2.12], ["N", 0.61, -1.87, -0.98], ["N", 0.67, 1.83, -1.05], ["N", -2.25, -0.07, 0.06], ["N", 2.98, -0.08, 0.01], ["Ga", 2.43, -0.08, 1.91], ["Al", 2.44, -1.69, -0.87], ["Al", 2.56, 1.52, -0.88], ["Al", -0.1, 3.14, 0.09], ["Al", -0.11, 1.52, -2.75], ["Al", -0.08, -1.69, -2.66], ["Al", -2.67, 1.48, -0.84], ["Al", -0.08, 1.48, 2.83], ["Al", -2.63, -1.64, -0.84], ["Al", -2.63, -0.08, 1.87], ["Al", -0.06, -3.23, 0.03]], "-1": [["N", 0.61, 0.0, 2.12], ["N", 0.68, -1.82, -1.05], ["N", 0.68, 1.82, -1.05], ["N", -2.26, 0.0, 0.01], ["N", 3.05, 0.0, -0.04], ["Ga", 2.48, 0.0, 1.85], ["Al", 2.5, -1.6, -0.93], ["Al", 2.5, 1.6, -0.93], ["Al", -0.01, -3.16, -0.02], ["Al", -0.01, 3.16, -0.02], ["Al", -0.02, 1.61, -2.72], ["Al", -0.02, -1.61, -2.72], ["Al", -2.6, 1.56, -0.89], ["Al", -2.6, -1.57, -0.9], ["Al", -2.6, 0.0, 1.82], ["Al", -0.03, -1.57, 2.78]]}}}, "notes": {"on all the methods": ["Charges from +3 to −1 were calculated, in a supercell of 64 atoms whose images lie 9.6 Å apart. There, at one mean-value k-point, away from Γ, VASP relaxed 109 defect structures with PBEsol, and then, with r²SCAN, the best at each charge that the defect held. A relaxation stops, often at its first step in the second functional, once it is predicted to gain under 4 meV more in the first or 8 meV in the second (16 after its first step), and that gain is counted. One that runs out of steps may have up to 50 meV left. The size correction (after Kumagai and Oba) uses a static permittivity of 8.0 to 9.3 by axis. Of the structures in PBEsol, 8 began from random distortions on the reported site, at charges of +1 and −1. Where PBEsol left other forms near the best there, the lowest few were relaxed in r²SCAN too. Last, two in PBEsol began from the best structure of a nearby charge. That stage found no clearly lower state that is counted. Each of three sites of Al had its own search through the charges. The numbers here are for the site Al3, on which the defect costs least in r²SCAN, to within 0.05 eV, at a charge of 0. Of the five sites that Al has, only three were calculated.", "The levels on the other sites are only for information, and are from r²SCAN's energies in the first supercell, counted from HSE06's valence-band top.", "Only the nearest neighbours are listed, so longer bonds may be left out.", "An element's sites are numbered in the order in which the structure lists them.", "Every value leaves out spin–orbit coupling, which in r²SCAN hardly changes the host's gap.", "The host was relaxed with its symmetry kept. On a coarser k-mesh that both codes took, VASP's gap with the supercell's PAW files differs from our DFT code's in HSE06 by −0.008 eV (−0.2%), and in DD-RSH-CAM by −0.045 eV (−0.7%). The conduction-band bottom is set by our DFT code's gap, so depths below it from VASP's cells would change by as much against VASP's own.", "DD-RSH-CAM's share of exact exchange comes from the electronic permittivity in r²SCAN, and wasn't made self-consistent. Fitted to the screening in the random-phase approximation on r²SCAN's bands, its inverse range is 1.44 Å⁻¹.", "The search can still miss a lower structure. In 91 settled defects of a random sample, twelve further random starting structures at each charge that they held lowered the least energy at some Fermi level by over 0.1 eV in 11, in r²SCAN's first supercell. The median of those falls was 0.4 eV (17% of the gap), and the largest 1.9 eV. Counting unstable charges too, 27 of 424 states fell by over 0.1 eV. This record's values include no such further random structures.", "To scale any error here, 0.1 eV is 1.9% of this crystal's gap in HSE06. The tests and other runs of ours that the methods' notes cite mostly used earlier builds of the programs."], "on r²SCAN": ["Aligned by the mean electrostatic potential, HSE06's valence-band top lies 0.63 eV below r²SCAN's, and its conduction-band bottom 0.11 eV above r²SCAN's, whose gap is 4.48 eV with the supercell's settings. Unless it is said below, a deep level stays put while those edges move, so its depth changes by that edge's shift.", "With r²SCAN, VASP also relaxed the states that are stable or nearly so in a larger supercell, of 128 atoms whose images lie 11.8 Å apart, and corrected them likewise. That changed their energies by +0.05 eV at 0 with the hole trapped and +0.09 eV at −1. The results include those changes, while the structures and the relaxation that follows a capture are the first cell's. Any other charge takes the change of the nearest one that was repeated without a trapped carrier. Counting from the valence-band top, the first cell alone gave (0/−1) at 1.33 eV.", "At the level (0/−1) the hole is localised on a single N (one with 3 Al and 1 Ca neighbours). Its energy is taken from the orbital that it empties, in the distorted cell with that orbital filled, since r²SCAN would spread it out, and moves with the valence-band top from r²SCAN to HSE06. It isn't known whether the defect can turn positive, since no starting structure put a second hole into the first one's distortion.", "At a charge of −1, it has 4 N at 2.21 to 2.26 Å, where Al had 4 N at 1.89 Å. At a charge of 0 the defect has the localised hole. 64% of its orbital is on one N, with 11% on one Ca and 6% on another N nearby. The first N's 3 bonds to Al, of 1.83 Å, lengthen by 0.08 Å, and its bond to Ca, of 2.21 Å, hardly changes.", "These energies put the crystal 2 meV per atom above its competing phases of other formulas, which is within the functional's error, so it is taken as level with them, which narrows the chemical potentials' range or fixes them.", "At a charge of 0 the defect can capture an electron from the conduction-band bottom, which frees 3.86 eV. The atoms then move, by 1.3 amu^½ Å in mass-weighted distance, and give 0.72 eV to phonons, so the emission peaks at 3.13 eV. Of that relaxation, 0.25 eV is the correction for the cell's size, mostly for the ions' polarisation beyond it. The motion and its forces are only those within the cell. By the forces that set off that motion, the phonons' mean energy is 75 meV, and so the Huang–Rhys factor is 9.6. That makes the band 0.55 eV wide at half its height in the cold, and 0.58 eV at 300 K. The two states' parabolas cross 3.4 eV up, which is the classical barrier to capture without light. Any error in HSE06's gap passes into these energies. Stiff modes rule the phonons' mean energy, so the Huang–Rhys factor is a lower bound. In our tests of an earlier version of this method in GaN, emission peaks were 0.15 to 0.9 eV too low, or 4 to 26% of its gap.", "These further numbers aren't settled. A state at a charge of +1 isn't counted, since this method can't put a further, loosely held hole on the same footing as the trapped first one. If it is counted, then by r²SCAN's own states, at +3, +2, +1, 0 and −1, without the trapped one, (+1/−1) lies 0.60 eV above the valence-band top. A carrier in a wide orbital is counted from its band edge there, and moves with it from r²SCAN to HSE06. The energy of so spread a hole depends on the cell. At its one k-point, the perfect crystal's highest filled level lies 0.11 eV below the valence-band top.", "N₂ is taken as no richer than at 1000 K and 1 bar, and all else is at 0 K. With the Fermi level less than 0.44 eV below the conduction-band bottom its energy is below zero, so it would form until it had pushed the Fermi level back.", "The supercell's shape and volume were held, and the strain around this Ca reaches its images, so the formation energies may be too high or too low.", "HSE06 often makes so wide a gap too narrow, by a few tenths of an eV or, in the widest, by over 2 eV, so levels may lie further from one edge or both than is given, and one just inside the true gap may be missed. The edges' error also passes into the formation energies of charged states, and of those with a shallow or localised carrier.", "The chemical potentials rest on energies at 0 K in r²SCAN, by our DFT code, of the elements, the host and any competing phases, each relaxed within its symmetry and searched for lower magnetic states in small cells. Those phases were picked from lists of known and predicted crystals by earlier calculations and learned potentials' estimates, so one may have been missed. Unmeasured cells that seem to be only the host with a little of the guest weren't counted."], "on HSE06": ["Our DFT code then relaxed the perfect cell and six of the defect's structures in HSE06, on the same lattice. The perfect cell's atoms moved by up to 0.01 Å, which gained 0.01 eV, and the defect's structures were given the same moves beforehand. The valence-band top and the gap of 5.23 eV are HSE06's by our DFT code for the crystal's own cell, whose atoms were relaxed likewise, but on a k-mesh and with its symmetry kept. That hardly changed the gap.", "At each structure's end our DFT code searched for a lower electronic state, with the net spin free. The atoms were held in that search, so it can miss a state that is lower only once they have moved. For the states that count it found none more than 0.03 eV lower.", "With r²SCAN, VASP also relaxed the states that are stable or nearly so in a larger supercell, of 128 atoms whose images lie 11.8 Å apart, and corrected them likewise. That changed their energies by +0.05 eV at 0 and +0.09 eV at −1. HSE06 wasn't run in that cell, and its energies at those charges are given the same changes. Any other charge takes the change of the nearest one that was repeated without a trapped carrier. Where its own hole is spread and not trapped, that state takes the change of the one without it.", "As the Fermi level rises through the gap, the defect's charge goes from +1 to 0, then −1. (+1/0) lies 0.40 eV above the valence-band top and 4.83 eV below the conduction-band bottom. (0/−1) lies 0.95 eV above the valence-band top and 4.28 eV below the conduction-band bottom.", "That study's energy at a charge of 0 isn't plain r²SCAN's, whose self-interaction tends to spread a carrier. The trapped hole's energy is taken from its orbital, as calculated in the same structure without that carrier.", "At a charge of −1, it has 4 N at 2.19 to 2.24 Å, where Al had 4 N at 1.90 Å. At a charge of 0, with one unpaired electron and 65% of the atoms' spin on one N, it has 4 N at 2.17 to 2.24 Å, where Al had 4 N at 1.90 Å. At a charge of +1, with two unpaired electrons and 65% of the atoms' spin on two N, it has 4 N at 2.17 to 2.24 Å, where Al had 4 N at 1.90 Å.", "The defect's own relaxation in HSE06 gained 0.09 eV at +3, 0.07 eV at +2, 0.15 eV at +1, 0.01 eV at 0 and 0.02 eV at −1. Methods can differ by half an eV or more on such a carrier, even on one structure.", "At a charge of 0 the defect can capture an electron from the conduction-band bottom, which frees 4.28 eV. The atoms then move, by 1.4 amu^½ Å in mass-weighted distance, and give 0.78 eV to phonons, so the emission peaks at 3.50 eV. Of that relaxation, 0.22 eV is the correction for the cell's size, mostly for the ions' polarisation beyond it. The motion and its forces are only those within the cell. By the forces that set off that motion, the phonons' mean energy is 75 meV, and so the Huang–Rhys factor is 10. That makes the band 0.57 eV wide at half its height in the cold, and 0.60 eV at 300 K. The two states' parabolas cross 3.9 eV up, which is the classical barrier to capture without light. Any error in HSE06's gap passes into these energies. Stiff modes rule the phonons' mean energy, so the Huang–Rhys factor is a lower bound. This hybrid's light, as it's calculated here, wasn't checked against measurement.", "No starting structure put a second hole into the first one's distortion, so a state with two may lie lower than any here, which would deepen its level or add one.", "HSE06 often makes so wide a gap too narrow, by a few tenths of an eV or, in the widest, by over 2 eV, so levels may lie further from one edge or both than is given, and one just inside the true gap may be missed.", "The search can miss holes that are trapped on separate anions, and the hybrid was given a further start for them only where its notes say so, on one choice of atoms. So a state with several holes may lie lower than any here, by some tenths of an eV or more, which would move or add levels on the valence band's side."], "on DD-RSH-CAM": ["Our DFT code then relaxed the perfect cell and six of the defect's structures in DD-RSH-CAM, on the same lattice. The perfect cell's atoms moved by up to 0.01 Å, which gained 0.00 eV, and the defect's structures were given the same moves beforehand. The valence-band top and the gap of 5.99 eV are DD-RSH-CAM's by our DFT code for the crystal's own cell, whose atoms were relaxed likewise, but on a k-mesh and with its symmetry kept. That hardly changed the gap. DD-RSH-CAM's share of exact exchange falls from 100% at short range to 23% at long range, which is the inverse of the crystal's electronic permittivity, and is half way between at 0.3 Å.", "At each structure's end our DFT code searched for a lower electronic state, with the net spin free. The atoms were held in that search, so it can miss a state that is lower only once they have moved. For the states that count it found none more than 0.03 eV lower.", "With r²SCAN, VASP also relaxed the states that are stable or nearly so in a larger supercell, of 128 atoms whose images lie 11.8 Å apart, and corrected them likewise. That changed their energies by +0.05 eV at 0 and +0.09 eV at −1. DD-RSH-CAM wasn't run in that cell, and its energies at those charges are given the same changes. Any other charge takes the change of the nearest one that was repeated without a trapped carrier. Where its own hole is spread and not trapped, that state takes the change of the one without it.", "As the Fermi level rises through the gap, the defect's charge goes from +2 to +1, then 0, then −1. (+2/+1) lies 0.10 eV above the valence-band top and 5.89 eV below the conduction-band bottom. (+1/0) lies 1.03 eV above the valence-band top and 4.96 eV below the conduction-band bottom. (0/−1) lies 1.60 eV above the valence-band top and 4.39 eV below the conduction-band bottom.", "That puts (0/−1) 3.86 eV below HSE06's conduction-band bottom. That study's energy at a charge of 0 isn't plain r²SCAN's, whose self-interaction tends to spread a carrier. The trapped hole's energy is taken from its orbital, as calculated in the same structure without that carrier.", "At a charge of −1, it has 4 N at 2.19 to 2.25 Å, where Al had 4 N at 1.90 Å. At a charge of 0, with one unpaired electron and 70% of the atoms' spin on one N, it has 4 N at 2.18 to 2.25 Å, where Al had 4 N at 1.90 Å. At a charge of +1, with two unpaired electrons and 70% of the atoms' spin on two N, it has 4 N at 2.18 to 2.25 Å, where Al had 4 N at 1.90 Å. At a charge of +2, with three unpaired electrons and 72% of the atoms' spin on four N, it has 4 N at 2.20 to 2.33 Å, where Al had 4 N at 1.90 Å.", "The defect's own relaxation in DD-RSH-CAM gained 0.14 eV at +3, 0.07 eV at +2, 0.30 eV at +1, 0.02 eV at 0 and 0.02 eV at −1. Methods can differ by half an eV or more on such a carrier, even on one structure.", "At a charge of 0 the defect can capture an electron from the conduction-band bottom, which frees 4.39 eV. The atoms then move, by 1.4 amu^½ Å in mass-weighted distance, and give 0.84 eV to phonons, so the emission peaks at 3.55 eV. Of that relaxation, 0.22 eV is the correction for the cell's size, mostly for the ions' polarisation beyond it. The motion and its forces are only those within the cell. By the forces that set off that motion, the phonons' mean energy is 75 meV, and so the Huang–Rhys factor is 11. That makes the band 0.59 eV wide at half its height in the cold, and 0.62 eV at 300 K. The two states' parabolas cross 3.8 eV up, which is the classical barrier to capture without light. Any error in DD-RSH-CAM's gap passes into these energies. Stiff modes rule the phonons' mean energy, so the Huang–Rhys factor is a lower bound. This hybrid's light, as it's calculated here, wasn't checked against measurement.", "That near the valence-band top, and at so high a charge, (+2/+1) may not lie in the gap at all, given the error of the correction for the cell's size.", "No starting structure put a second hole into the first one's distortion, so a state with two may lie lower than any here, which would deepen its level or add one.", "The search can miss holes that are trapped on separate anions, and the hybrid was given a further start for them only where its notes say so, on one choice of atoms. So a state with several holes may lie lower than any here, by some tenths of an eV or more, which would move or add levels on the valence band's side."]}, "run_times": ["HSE06 single point, with a search for lower states, in our DFT code, 2 runs (64 atoms): 52 to 99 s each on 8 vCPUs (AMD EPYC).", "HSE06 relaxation, with a search for lower states, in our DFT code, 7 runs (64 atoms): 53 to 1,084 s each on 8 vCPUs (AMD EPYC, Intel Xeon).", "HSE06 band edges of the host in our DFT code (16 atoms): 16 s on 16 vCPUs (AMD EPYC).", "HSE06 relaxation of the host's own cell in our DFT code (16 atoms): 155 s on 8 vCPUs (Intel Xeon).", "HSE06 band edges of the host in our DFT code (16 atoms): 84 s on 8 vCPUs (Intel Xeon).", "DD-RSH-CAM single point, with a search for lower states, in our DFT code, 2 runs (64 atoms): 124 to 175 s each on 8 vCPUs (AMD EPYC, Intel Xeon).", "DD-RSH-CAM relaxation, with a search for lower states, in our DFT code, 7 runs (64 atoms): 70 to 1,316 s each on 8 vCPUs (AMD EPYC, Intel Xeon).", "DD-RSH-CAM band edges of the host in our DFT code (16 atoms): 28 s on 16 vCPUs (AMD EPYC).", "DD-RSH-CAM relaxation of the host's own cell in our DFT code (16 atoms): 94 s on 8 vCPUs (AMD EPYC).", "DD-RSH-CAM band edges of the host in our DFT code (16 atoms): 79 s on 8 vCPUs (AMD EPYC).", "HSE06 single point of a reference in our DFT code, 2 runs (1 atoms): 12 to 14 s each on 8 vCPUs (AMD EPYC).", "r²SCAN single point, with a search for lower states, in our DFT code, 3 runs (64 atoms): 20 to 34 s each on 8 vCPUs (AMD EPYC, Intel Xeon).", "r²SCAN single point of a reference in our DFT code, 2 runs (1 atoms): 3 s each on 8 vCPUs (AMD EPYC)."]}